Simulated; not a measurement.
{"formula": "Nd7VO4Se8", "space_group": "Pbam", "property": "Bader charges", "method": {"name": "r²SCAN, with Bader's analysis of the density", "program": "our DFT code", "known_error": "In our tests on ten compounds of lanthanides with 4f in the core, our DFT code's charge on the lanthanide was 0.03 to 0.08 e higher than VASP's, and no other element's differed by more."}, "notes": ["Sites are numbered by element in the order of the structure's list, and are given only where an element's atoms differ by 0.05 e or more.", "A Bader charge is not an oxidation state: in a salt it's usually smaller, and in an alloy it also counts how the atoms share the space.", "Our own script averages the atoms' charges, and gives any maximum of the density on a bond between two like atoms of a non-metal or metalloid to those atoms.", "The remaining notes are on the crystal's structure and ground state.", "Nd is calculated as trivalent, with its 4f electrons held in the core, so their moment and levels are left out. Its PAW file is pslibrary's, regenerated with an added f projector that was set by agreement with VASP.", "r²SCAN can choose the wrong magnetic order, or give one to a crystal that really has none."], "caution": "The crystal's structure or ground state is in some doubt; see the notes after the results.", "structure": {"cell": {"a": 14.449, "b": 15.727, "c": 4.035}, "sites": [["Nd", "2a", 0, 0, 0], ["Nd", "4g", 0.2098, 0.3822, 0], ["Nd", "4h", 0.0066, 0.3117, 0.5], ["Nd", "4h", 0.2194, 0.1635, 0.5], ["V", "2c", 0, 0.5, 0], ["O", "4g", 0.0446, 0.3836, 0], ["O", "4h", 0.1722, 0.3121, 0.5], ["Se", "4g", 0.0696, 0.1731, 0], ["Se", "4g", 0.1566, 0.7351, 0], ["Se", "4h", 0.1176, 0.531, 0.5], ["Se", "4h", 0.1455, 0.9719, 0.5]], "relaxed_in": "r²SCAN", "starting_structure": "a measured one from the Crystallography Open Database"}, "values": {"mean_charges_e": {"Nd": 2.0, "V": 1.63, "O": -1.37, "Se": -1.27}, "charges_of_unlike_sites_e": {"Nd1": 1.89, "Nd2": 2.08, "Nd3": 2.07, "Nd4": 1.91, "Se1": -1.29, "Se2": -1.27, "Se3": -1.2, "Se4": -1.32}, "mean_basin_volumes_Å3": {"Nd": 18.7, "V": 10.0, "O": 13.0, "Se": 33.1}}, "ground_state": {"method": "r²SCAN", "program": "our DFT code", "energy_above_hull_meV_per_atom": 0, "magnetic_order_without_4f_moments": "ferromagnetic", "kind_of_order_is_decided_in_this_method": false}, "notes_on_the_results": {"notes": ["The remaining notes are on the crystal's structure and ground state.", "The magnetic order is undecided, since the lowest states are too close to rank with confidence.", "Without a U, the gap in r²SCAN of a compound with moments on an open d shell can be several times too narrow."]}, "run_times": {"this_property": ["Our DFT code, r²SCAN single point with Bader charges (40 atoms, 64 k-points, spin-polarised): 3.4 min on 16 vCPUs (AMD EPYC)."]}}